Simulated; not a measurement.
{"formula": "KTaI3Cl3", "space_group": "R3m", "property": "relaxed structure and formation energy", "method": {"name": "r²SCAN+rVV10", "program": "dft"}, "notes": ["The values with spin–orbit coupling rest on a further run, with no atom moved. All the others leave it out.", "The hull is built from a list of measured and predicted phases of these elements, in the same method. Most of those were relaxed by a learned potential and then loosely by DFT, which in a few left the potential's cell as it was.", "In our tests the cohesive energies of 22 transition metals missed by 0.4 eV per atom on average, and a compound carries its elements' errors in proportion.", "The formation energy is relative to bcc K, bcc Ta, solid I₂ and Cl₂ molecules.", "Our list of phases has no other structure of this formula, so none was compared.", "The gap of a halide in r²SCAN+rVV10 is typically 25 to 35% too narrow, by our tests.", "With spin–orbit coupling a gap in r²SCAN+rVV10 is usually too narrow, so it needn't be nearer the real one than the gap without."], "caution": "Some of these results are doubtful; see the notes after them.", "structure": {"cell": {"a": 7.801, "c": 17.716}, "sites": [["K", "3a", 0, 0, 0], ["Ta", "3a", 0, 0, 0.2357], ["I", "9b", 0.1652, 0.8348, 0.3261], ["Cl", "9b", 0.1902, 0.8098, 0.8264]], "relaxed_in": "r²SCAN+rVV10", "before_relaxation": {"source": "a calculated one, made by putting other elements into a structure from the Materials Project or the Crystallography Open Database and relaxing it with the learned potential PET-OMat", "space_group": "R3m", "cell": {"a": 8.106, "c": 19.038}, "sites": [["K", "3a", 0, 0, 0], ["Ta", "3a", 0, 0, 0.2162], ["I", "9b", 0.1614, 0.8386, 0.2997], ["Cl", "9b", 0.1958, 0.8042, 0.8104]]}}, "values": {"formation_energy_eV_per_atom": -1.274, "energy_above_hull_meV_per_atom": 68, "cohesive_energy_eV_per_atom": 3.47, "band_gap_eV": 1.37, "gap_is_direct": true, "least_direct_gap_eV": 1.37, "density_g_per_cm3": 3.77, "volume_Å3_per_atom": 38.9, "magnetic_order": "none", "formation_energy_with_spin_orbit_eV_per_atom": -1.269, "band_gap_with_spin_orbit_eV": 1.05, "least_direct_gap_with_spin_orbit_eV": 1.05, "dimensions_of_bonding": 3, "is_polar": true, "nearest_neighbours_Å": {"Ta–Cl": 2.36, "Ta–I": 2.75, "K–Cl": 3.43}, "neighbours": {"K": "6 Cl (3 at 3.43 and 3 at 4.01 Å) and 6 I at 3.90 Å [KCl₆I₆ cuboctahedron]", "Ta": "3 Cl at 2.36 Å and 3 I at 2.75 Å [TaCl₃I₃ octahedron]", "I": "1 Ta at 2.75 Å and 2 K at 3.90 Å", "Cl": "1 Ta at 2.36 Å and 2 K at 3.43 and 4.01 Å"}, "lowest_mixture_of_other_formulas": [{"formula": "KTaCl6", "space_group": "C2/c", "share_of_atoms": 0.5, "formation_energy_eV_per_atom": -1.865, "structure_is_from": "the Materials Project"}, {"formula": "TaI5", "space_group": "Pnma", "share_of_atoms": 0.375, "formation_energy_eV_per_atom": -0.528, "structure_is_from": "the Materials Project"}, {"formula": "KI", "space_group": "Fm-3m", "share_of_atoms": 0.125, "formation_energy_eV_per_atom": -1.693, "structure_is_from": "the Materials Project"}], "energy_above_that_mixture_meV_per_atom": 68}, "notes_on_the_results": {"notes": ["DFT reaches this structure both by itself and after a learned potential has taken the relaxation's first steps. No distortion of lower symmetry was looked for, except any that an order of spins or orbitals brings, so the crystal may be unstable against one.", "The crystal's relaxation moved far from the starting structure.", "No moments survive from a start with parallel spins.", "The band gap is direct, at Γ. The conduction bands are as low at the zone-boundary point k = (0, 0.5, 1), to within 0.01 eV. Here k is in the reciprocal axes of the conventional cell."], "on_the_method": {"known_error": "On compounds with a large volume per atom in our tests, it missed measured formation enthalpies by 0.06 eV per atom and volumes by 1.7% on average. Its competing phases and elements may have used any of our builds. Put on one zero, their energies agreed within 0.13 meV per atom in nine of ten, but about one magnetic run in fifty ended in another state."}}, "run_times": {"relaxation_and_ground_state": ["r²SCAN+rVV10 single point, 3 runs (8 atoms, 3×3×3 k-mesh): from 9 s to 15 s (spin-polarised) on 4 vCPUs (Intel Xeon), summing to 38 s.", "r²SCAN+rVV10 relaxation, 4 runs (8 atoms): from 13 s (3×3×3 k-mesh, 2 steps) to 28 s (3×3×3 k-mesh, 8 steps) on 4 vCPUs (Intel Xeon), summing to 75 s.", "r²SCAN+rVV10 relaxation (8 atoms, 5×5×5 k-mesh, 7 steps): 19 s on 16 vCPUs (Intel Xeon).", "r²SCAN+rVV10 single point with band energies, 2 runs (8 atoms, 3×3×3 k-mesh): 18 s (bands at 24 k-points) and 28 s (bands at 50 k-points) on 4 vCPUs (Intel Xeon).", "r²SCAN+rVV10+SOC single point with band energies, 2 runs (8 atoms, 3×3×3 k-mesh): 11 s (with a search for the band edges over many further k-points) and 14 s (bands at 8 k-points) on 16 vCPUs (Intel Xeon).", "Together these used 22 vCPU-minutes."]}}